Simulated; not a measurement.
{"formula": "Sc4Pd2CuGa", "space_group": "R-3m", "property": "orbital make-up of the electronic states", "method": {"name": "r²SCAN, with Löwdin's projections of the states", "program": "our DFT code", "known_error": "In our tests on 61 crystals, our DFT code and VASP agreed within 0.05 eV on a centre and 1 point on a share nine times in ten, but another choice of orbitals often changes a share by 10 to 60% of itself, and typically moves a centre by 0.1 eV, or by 0.3 for an early metal's d and 0.7 for a metal's p."}, "notes": ["Our DFT code projects the states on free atoms' orbitals, made orthogonal by Löwdin's method, and our own script averages over energy, so counts and shares are approximate.", "A shell's centre is the mean energy of the middle 80% of its filled states, over all its element's atoms, and its marks are the means around their 10% and 90% points. Its count includes its share of the bonds, so a formally empty shell has one too.", "Energies are from the Fermi level, and states are counted down to −12 eV, or −17 for Sc 3d, Ga 4s and Ga 4p. A shell may have gaps between its marks, so its centre is a mean and needn't be a level. Weight in a distant band can pull a mark far out, and the centre too.", "Densities of states are of both spins, and are converged to about 5%, except beside narrow peaks and in dips. Those at the Fermi level are averaged over about 0.1 eV, so beside a steep edge they take in its tail.", "The rest of the states lies in shells that aren't named, such as most elements' outer s, or in no orbital, as between the atoms. Most metals' empty p shells aren't projected on, so their neighbours' counts and shares take in part of that weight.", "The d shell of Sc is wide enough to take in part of the neighbours' states, so its weight in the filled states and at the Fermi level can be too high."], "values": {"filled_shells": {"Sc 3d": {"electrons_per_atom": 1.8, "centre_eV": -2.17, "lower_mark_eV": -4.5, "upper_mark_eV": -0.3}, "Pd 4d": {"electrons_per_atom": 9.3, "centre_eV": -3.69, "lower_mark_eV": -4.3, "upper_mark_eV": -2.6}, "Cu 3d": {"electrons_per_atom": 9.7, "centre_eV": -3.36, "lower_mark_eV": -4.0, "upper_mark_eV": -2.8}, "Ga 4s": {"electrons_per_atom": 1.3, "centre_eV": -6.55, "lower_mark_eV": -7.8, "upper_mark_eV": -2.3}, "Ga 4p": {"electrons_per_atom": 2.8, "centre_eV": -2.35, "lower_mark_eV": -4.6, "upper_mark_eV": -0.6}}, "states_at_the_fermi_level_per_eV_per_atom": 0.57, "mean_states_per_eV_per_atom_in_ranges_from_the_fermi_level": {"−1.5 to 0 eV": 0.56, "−0.3 to 0 eV": 0.47, "0 to 0.3 eV": 0.64, "0 to 1.5 eV": 1.04}, "shares_at_the_fermi_level_percent": {"Sc 3d": 60, "Pd 4d": 8, "Ga 4p": 6, "Cu 3d": 2, "Ga 4s": 1, "the rest": 23}, "states_at_the_fermi_level_per_eV_per_atom_of_its_element": {"Sc 3d": 0.68, "Pd 4d": 0.19, "Cu 3d": 0.079, "Ga 4s": 0.033, "Ga 4p": 0.29}}, "structure": {"cell": {"a": 4.659, "c": 22.881}, "sites": [["Sc", "6c", 0, 0, 0.122], ["Sc", "6c", 0, 0, 0.3726], ["Pd", "6c", 0, 0, 0.2473], ["Cu", "3a", 0, 0, 0], ["Ga", "3b", 0, 0, 0.5]], "relaxed_in": "r²SCAN", "starting_structure": "a calculated one from the Alexandria database"}, "ground_state": {"method": "r²SCAN", "program": "our DFT code", "energy_above_hull_meV_per_atom": 15, "magnetic_order": "none"}, "notes_on_the_results": {"notes": ["Within 1.5 eV of the Fermi level the density of states, per eV and atom and averaged over about 0.1 eV, is highest (1.80) at +0.75 eV. It stays above half of that from +0.48 to +0.93 eV. Within 1.5 eV of the Fermi level it is lowest (0.43) at −0.25 eV."]}, "run_times": {"this_property": ["Our DFT code, r²SCAN single point with density of states (8 atoms, 9×9×9 k-mesh, 17×17×17 k-mesh for the density of states): 25 s on 16 vCPUs (AMD EPYC)."]}}